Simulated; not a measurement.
{"molecule": "Ga(NHMe)", "what": "How (methylamido)gallium ionises, takes up an electron and breaks into ions, in the gas", "formula": "CH4GaN", "ligands": {"NHMe": "methylamido"}, "about": "Each species is calculated as one molecule in vacuum, in its lowest form found. Molecules are chosen to fill series, and some have never been made.", "series": ["The ions of M(NHMe), in the gas", "The ions of GaX, in the gas", "The ions of GaMeₙ(NHMe), in the gas", "Ions by the loss of NHMe from M(NHMe), in the gas", "Ions by the loss of X from GaX, in the gas", "Ions by the loss of NHMe from GaMeₙ(NHMe), in the gas"], "method": {"program": "PySCF 2.15.1, with density fitting. Our own code converges most of its orbitals, by direct minimisation, moves the atoms, and does some of its sums in a faster order.", "structures": "Relaxed in ωB97X-D3(BJ) and def2-TZVP (def2-SVP on C and H past 12 atoms), with core potentials beyond Kr, and with diffuse s and p functions for an anion. Differences of its forces gave the harmonic vibrations. Hirshfeld's charges and spins rest on spherical, spin-restricted Hartree–Fock atoms in their ground configurations, with fractional fillings.", "search": "A neutral's shapes, conformers and spins were searched with the learned potential OrbMol-v2, and then with DFT. Each ion was relaxed in its likely spins, first in def2-SVP, from the neutral's structure, from forms that the potential proposed and, with up to 8 atoms, from stretched and bent ones. It's the lowest form that any start reached, even if its bonds changed. Other isomers weren't searched for, and may lie lower.", "energies": "Differences of single points on those structures, with all electrons and scalar relativity (X2C), in x2c-TZVPPall with diffuse s, p and d functions (on H, x2c-TZVPall with a diffuse s). Each electronic state is the lowest found in ωB97X-D3(BJ), and the other methods start from it. Open shells are unrestricted, and so is a singlet where that was found to lower it. The main method is ωB97M-V, whose VV10 term is added after convergence, and B2GP-PLYP is a double hybrid. Each species has the spin that is lowest in ωB97M-V, unless all three other functionals put another lower. PBE0, and r²SCAN more so, tend to spread a hole or an extra electron too widely, which makes such ions too stable. An anion counts only if it holds its electron, in ωB97M-V and at its own structure, since the energy of one that doesn't depends on the basis.", "CCSD(T)": "On BHandHLYP's determinant of the same state, in x2c-QZVPPall with diffuse s to f functions (on H, x2c-TZVPPall with diffuse s and p). The empty orbitals are cut to the natural ones with fillings over about 10⁻⁴, and MP2 adds the rest. The valence is correlated, with the outer core of groups 1 to 12 and the filled d shell of groups 13 and 14. It isn't extrapolated to a complete basis.", "shared_terms": "Every method's value includes the same spin–orbit shift, from two-component X2C with Boettger's screening, in a split-valence basis, with 30% exact and 70% non-collinear Slater exchange, whose spin part is scaled where a transition metal's spin would otherwise change. In tests that scaling itself lowered a state by up to 0.14 eV (2% of an ionisation energy), and which states had it isn't recorded. The shift can also miss much of a degenerate level's lowering, which matters most in small radicals of heavy metals. Adiabatic values and thresholds are for 0 K, with the same unscaled zero-point energies. Vertical ones have none. An affinity is positive where the anion lies below the neutral.", "neutrals_whose_search_was_refined_in_PBE0-D3(BJ)_in_dft": ["Ga(NHMe)", "NHMe"]}, "checks_against_measurements": ["On 58 measured vertical ionisation energies of main-group molecules (all closed-shell, and mostly halides, hydrides and organics), ωB97M-V is off by a mean of 0.14 eV (1.3%), which passes the limit of 3% that was set beforehand, as do its trends. Its mean signed error is -0.7%, and its largest is 0.64 eV. Its differences between related molecules are 8% off, and 123 of the 123 that are clearly not zero have the right sign. The other methods' mean errors are PBE0-D3(BJ) 2.6% on 58, r²SCAN-D4 3.9% on 58, B2GP-PLYP-D3(BJ) 1.5% on 58, CCSD(T) 0.8% on 57.", "On 34 measured adiabatic ionisation energies of main-group molecules (mostly small hydrides, halides and alkyls, and none of Ga, In, Sn or Zn), ωB97M-V is off by a mean of 0.16 eV (1.6%), which passes the limit of 3% that was set beforehand, as do its trends. It had no case like this one, so this counts as unchecked.", "On 16 measured thresholds of dissociative ionisation (of halomethanes, three hydrides and three carbonyls), ωB97M-V is off by a mean of 0.25 eV (2.1%), which passes the limit of 3% that was set beforehand, as do its trends. It had no case like this one, so this counts as unchecked.", "Vertical affinities and the other thresholds have no check of their own."], "check_of_the_search": "120 of these molecules, of up to 25 atoms, were drawn at random and calculated again from other starts, with twice the search. Of 63 main-group ones, 59 kept their ionisation energies and adiabatic affinity within 0.05 eV (about 0.5% of an ionisation energy), and in 1 a value changed by over 0.2 eV or only one search found the ion. Of 57 with a transition metal, 54 kept their ionisation energies and adiabatic affinity within 0.05 eV (about 0.5% of an ionisation energy), and in none a value changed by over 0.2 eV or only one search found the ion.", "check_in_a_second_code": "Psi4 1.11 repeated ωB97M-V's single points for 56 small molecules drawn at random, from its own first guess and with no search for the electronic state. Of 99 adiabatic ionisation energies and affinities, 88 agree within 0.02 eV (about 0.2% of an ionisation energy, or 1% of an affinity), and 9 differ by over 0.1 eV. In 8 of those Psi4's total energies are the higher, as they would be if it stopped in a higher state. The median difference is 0.3 meV. ", "doubts": ["One determinant may give only part of the spin–orbit lowering of the free Ga⁻, so thresholds that produce it may be too high."], "ionisation": {"vertical_ionisation_energy": {"eV": {"ωB97M-V": 8.48, "PBE0-D3(BJ)": 8.39, "r²SCAN-D4": 8.38, "B2GP-PLYP-D3(BJ)": 8.51, "CCSD(T)": 8.58}, "agreement": "They agree on its sign, and span 0.20 eV (2% of ωB97M-V's).", "of_which_eV": {"spin–orbit": 0.0}}, "adiabatic_ionisation_energy": {"eV": {"ωB97M-V": 7.8, "PBE0-D3(BJ)": 7.73, "r²SCAN-D4": 7.77, "B2GP-PLYP-D3(BJ)": 7.85, "CCSD(T)": 7.95}, "agreement": "They agree on its sign, and span 0.22 eV (3% of ωB97M-V's).", "of_which_eV": {"zero-point": -0.05, "spin–orbit": 0.0}}, "the_ion's_relaxation_from_the_neutral's_structure_in_ωB97M-V_eV": -0.63, "the_orbital_that_is_emptied_in_ωB97M-V": {"percent_on": {"N 2p": 78, "H 1s": 10, "Ga 4p": 8}, "rms_radius_Å": 1.4, "without_that_electron_it_is_a": "doublet"}}, "attachment": {"notes": ["At the neutral's structure, Ga(NHMe)⁻ isn't bound in these calculations, so no vertical affinity is given.", "No form of Ga(NHMe)⁻ was found that holds its electron and lies less than 1 eV above Ga(NHMe), in ωB97X-D3(BJ) and without zero-point energy."]}, "breaking": {"a_threshold_is": "The least energy that an electron has to bring, for two parts at rest in their lowest forms. An ion can appear later than that, since no barrier or rate of breaking is calculated, and attachment happens only at the molecule's resonances, which aren't calculated either. A negative threshold means that the step gives out energy. To break a bond into neutrals or an ion pair, an electron usually has to excite the molecule first, which can take several eV more than the energy given. Only the breaks that are listed were calculated, and another, such as one within a ligand or the loss of H2 or HX, may need less.", "breaks": [{"parts": [{"species": "Ga", "name": "gallium atom", "spins": {"Ga": "doublet", "Ga⁺": "singlet", "Ga⁻": "triplet"}, "in_ωB97M-V_eV": {"adiabatic ionisation energy": 5.92, "adiabatic electron affinity": 0.18}}, {"species": "NHMe", "name": "methylaminyl radical", "spins": {"NHMe": "doublet", "NHMe⁺": "singlet", "NHMe⁻": "singlet"}, "in_ωB97M-V_eV": {"adiabatic ionisation energy, to NHMe⁺ (rearranged)": 5.94, "adiabatic electron affinity": 0.39}, "notes": ["NHMe⁺ has 1 stretched or broken C–H bond (2.00 Å) and 1 new N–H contact at a bonding distance (1.02 Å).", "In the search's def2-SVP, the lowest form with the neutral's bonds is a triplet 3.9 eV higher, which may not be a minimum."]}], "thresholds": [{"bond dissociation energy at 0 K": "Ga(NHMe) → Ga + NHMe", "eV": {"ωB97M-V": 3.31, "PBE0-D3(BJ)": 3.23, "r²SCAN-D4": 3.21, "B2GP-PLYP-D3(BJ)": 3.39, "CCSD(T)": 3.39}, "agreement": "They agree on its sign, and span 0.18 eV (5% of ωB97M-V's).", "of_which_eV": {"zero-point": -0.1, "spin–orbit": -0.07}}, {"dissociative ionisation": "e⁻ + Ga(NHMe) → Ga⁺ + NHMe + 2 e⁻", "eV": {"ωB97M-V": 9.22, "PBE0-D3(BJ)": 9.27, "r²SCAN-D4": 9.37, "B2GP-PLYP-D3(BJ)": 9.34, "CCSD(T)": 9.36}, "agreement": "They agree on its sign, and span 0.15 eV (2% of ωB97M-V's).", "of_which_eV": {"zero-point": -0.1, "spin–orbit": 0.0}, "dissociation_energy_of_Ga(NHMe)⁺_into_these_in_ωB97M-V_eV": 1.42}, {"dissociative ionisation": "e⁻ + Ga(NHMe) → Ga + NHMe⁺ (rearranged) + 2 e⁻", "eV": {"ωB97M-V": 9.25, "PBE0-D3(BJ)": 9.33, "r²SCAN-D4": 9.4, "B2GP-PLYP-D3(BJ)": 9.35, "CCSD(T)": 9.35}, "agreement": "They agree on its sign, and span 0.15 eV (2% of ωB97M-V's).", "of_which_eV": {"zero-point": 0.04, "spin–orbit": -0.07}, "dissociation_energy_of_Ga(NHMe)⁺_into_these_in_ωB97M-V_eV": 1.45}, {"dissociative attachment": "e⁻ + Ga(NHMe) → Ga⁻ + NHMe", "eV": {"ωB97M-V": 3.13, "PBE0-D3(BJ)": 2.9, "r²SCAN-D4": 2.79, "B2GP-PLYP-D3(BJ)": 3.22, "CCSD(T)": 3.14}, "agreement": "They agree on its sign, and span 0.43 eV (14% of ωB97M-V's).", "of_which_eV": {"zero-point": -0.1, "spin–orbit": -0.02}}, {"dissociative attachment": "e⁻ + Ga(NHMe) → Ga + NHMe⁻", "eV": {"ωB97M-V": 2.92, "PBE0-D3(BJ)": 2.96, "r²SCAN-D4": 2.96, "B2GP-PLYP-D3(BJ)": 3.03, "CCSD(T)": 2.95}, "agreement": "They agree on its sign, and span 0.11 eV (4% of ωB97M-V's).", "of_which_eV": {"zero-point": -0.15, "spin–orbit": -0.07}}, {"ion pair": "e⁻ + Ga(NHMe) → Ga⁺ + NHMe⁻ + e⁻", "eV": {"ωB97M-V": 8.83, "PBE0-D3(BJ)": 9.0, "r²SCAN-D4": 9.12, "B2GP-PLYP-D3(BJ)": 8.98, "CCSD(T)": 8.93}, "agreement": "They agree on its sign, and span 0.29 eV (3% of ωB97M-V's).", "of_which_eV": {"zero-point": -0.15, "spin–orbit": 0.0}}]}], "notes": ["In ωB97M-V the lowest dissociative ionisation here is e⁻ + Ga(NHMe) → Ga⁺ + NHMe + 2 e⁻, at 9.22 eV. Another is lower in CCSD(T).", "In ωB97M-V the lowest dissociative attachment here is e⁻ + Ga(NHMe) → Ga + NHMe⁻, at 2.92 eV. Another is lower in PBE0-D3(BJ) and r²SCAN-D4."]}, "structures": [{"species": "Ga(NHMe)", "spin": "singlet", "in_ωB97X-D3(BJ)": {"parts": [{"part": "Ga", "count": 1, "Hirshfeld_charge_e": 0.22}, {"part": "NHMe", "count": 1, "distances_Å": {"Ga–N": 1.867}, "Hirshfeld_charge_e": -0.22}], "zero_point_energy_eV": 1.442, "harmonic_wavenumbers_cm⁻¹": "162 168 428 568 1057 1117 1136 1375 1470 1493 1528 3014 3064 3082 3592", "atoms_Å": "Ga 0.000 0.000 0.000; C 1.915 0.021 -2.242; N 1.629 -0.315 -0.855; H 1.032 0.481 -2.700; H 2.737 0.741 -2.341; H 2.164 -0.860 -2.847; H 2.419 -0.743 -0.393"}}, {"species": "Ga(NHMe)⁺", "spin": "doublet", "⟨S²⟩_in_ωB97M-V": 0.75, "starts_relaxed": {"by the learned potential": 14, "by DFT": 3}, "in_ωB97X-D3(BJ)": {"parts": [{"part": "Ga", "count": 1, "Hirshfeld_charge_e": 0.65, "Hirshfeld_spin": 0.03}, {"part": "NHMe", "count": 1, "distances_Å": {"Ga–N": 2.239}, "Hirshfeld_charge_e": 0.35, "Hirshfeld_spin": 0.97}], "zero_point_energy_eV": 1.389, "harmonic_wavenumbers_cm⁻¹": "121 127 289 436 948 1021 1105 1331 1384 1450 1506 3003 3053 3162 3476", "atoms_Å": "Ga 0.000 0.000 0.000; C 2.198 -0.035 -2.419; N 1.945 -0.359 -1.049; H 1.324 0.409 -2.895; H 3.053 0.654 -2.486; H 2.504 -0.940 -2.964; H 2.770 -0.776 -0.610"}}], "run_times": ["ωB97X-D3(BJ) relaxations of a neutral species, with its vibrations, and its single points in four functionals and with spin–orbit coupling, and its ions at that structure, its Hartree–Fock orbitals and its dipole in small fields, in PySCF, 3 runs (1 to 7 atoms): 36 to 156 s each on 4 vCPUs (AMD EPYC).", "CCSD(T) in a quadruple-zeta basis, in PySCF, 2 runs (7 atoms): 126 to 226 s each on 8 vCPUs (AMD EPYC).", "search over the ions' shapes, conformers and spins, with the learned potential OrbMol-v2, 2 runs (6 to 7 atoms): 16 to 38 s each on 4 vCPUs (AMD EPYC).", "ωB97X-D3(BJ) relaxations of a cation, with its vibrations, and its single points in four functionals and with spin–orbit coupling, in PySCF, 3 runs (1 to 7 atoms): 10 to 295 s each on 4 vCPUs (AMD EPYC).", "ωB97X-D3(BJ) relaxations of an anion, in PySCF (7 atoms): 111 s on 4 vCPUs (AMD EPYC).", "CCSD(T) in a quadruple-zeta basis, in PySCF, 6 runs (1 to 6 atoms): 9 to 38 s each on 4 vCPUs (AMD EPYC).", "ωB97X-D3(BJ) relaxations of an anion, with its vibrations, and its single points in four functionals and with spin–orbit coupling, in PySCF, 2 runs (1 to 6 atoms): 19 to 78 s each on 4 vCPUs (AMD EPYC)."]}